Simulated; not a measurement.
{"formula": "C32H34B2N4O4", "space_group": "P-1", "property": "refractive index and optical absorption", "method": {"name": "r²SCAN+rVV10 by independent particles, moved to HSE06's gap, without excitons, local fields, phonons or spin–orbit coupling", "program": "dft", "known_error": "In our tests on three crystals of molecules or rare-gas atoms the refractive index was 6 to 9% too high, partly because their relaxed cells are denser than the measured ones."}, "notes": ["Local fields, which are strong in a molecule or a molecular ion, would lower the index most along its bonds, and can halve the birefringence, though they hardly changed a carbonate's.", "The onsets rest on HSE06's gap, which is too narrow in such crystals, and leave out excitons, which lower a real edge and so take back much of that error, or reverse it. In our two tests, that gap lay 0.3 and 0.4 eV above the measured edge of absorption.", "Coordinates of k are in the reciprocal axes of the conventional cell."], "caution": "The crystal's structure or ground state is in some doubt; see the notes after the results.", "values": {"refractive_index_at_long_wavelengths": 1.88, "electronic_permittivity": 3.54, "refractive_index_at_589_nm": 2.04, "refractive_index_at_589_nm_by_polarisation": {"at 16° from c": 1.51, "at 37° from a": 2.0, "at 53° from a": 2.51}, "birefringence_at_long_wavelengths": 0.627, "birefringence_at_589_nm": 0.999, "abbe_number": null, "onset_of_direct_absorption_at_1_per_μm_eV": 2.03, "onset_above_band_gap_eV": 0.38, "onset_of_direct_absorption_at_10_per_μm_eV": 2.43, "direct_absorption_at_589_nm_per_μm": 1.4, "efficiency_of_an_ideal_solar_cell_0.5_μm_thick_by_direct_absorption_percent": 14.0}, "structure": {"cell": {"a": 7.816, "b": 10.07, "c": 10.341, "alpha": 108.06, "beta": 106.83, "gamma": 104.47}, "sites": [["C", "2i", -0.006, 0.2788, 0.4444], ["C", "2i", 0.0089, 0.0306, 0.3527], ["C", "2i", 0.0293, 0.1949, 0.0424], ["C", "2i", 0.0901, 0.8735, 0.6054], ["C", "2i", 0.1853, 0.3441, 0.457], ["C", "2i", 0.1914, 0.0883, 0.3613], ["C", "2i", 0.1771, 0.4759, 0.1543], ["C", "2i", 0.1993, 0.3388, 0.1008], ["C", "2i", 0.2711, 0.5233, 0.8319], ["C", "2i", 0.286, 0.2463, 0.4139], ["C", "2i", 0.3052, 0.7593, 0.2721], ["C", "2i", 0.3302, 0.6127, 0.2128], ["C", "2i", 0.38, 0.3369, 0.1054], ["C", "2i", 0.4496, 0.5484, 0.5218], ["C", "2i", 0.4652, 0.525, 0.8369], ["C", "2i", 0.4916, 0.3899, 0.7847], ["H", "2i", 0.0239, 0.1089, 0.9443], ["H", "2i", 0.0644, 0.09, 0.6887], ["H", "2i", 0.1064, 0.7872, 0.9863], ["H", "2i", 0.0806, 0.6469, 0.5248], ["H", "2i", 0.0368, 0.4758, 0.1493], ["H", "2i", 0.0362, 0.1475, 0.125], ["H", "2i", 0.1676, 0.4083, 0.7867], ["H", "2i", 0.1538, 0.7453, 0.2274], ["H", "2i", 0.2354, 0.9239, 0.6148], ["H", "2i", 0.2138, 0.578, 0.7627], ["H", "2i", 0.268, 0.017, 0.3283], ["H", "2i", 0.2799, 0.5825, 0.9433], ["H", "2i", 0.3566, 0.8047, 0.3933], ["H", "2i", 0.372, 0.2842, 0.7441], ["H", "2i", 0.3879, 0.8422, 0.2436], ["H", "2i", 0.4311, 0.026, 0.8925], ["H", "2i", 0.4997, 0.8119, 0.7441], ["B", "2i", 0.4197, 0.1869, 0.0549], ["O", "2i", 0.3952, 0.1145, 0.9123], ["O", "2i", 0.486, 0.1288, 0.1552], ["N", "2i", 0.2677, 0.4927, 0.5081], ["N", "2i", 0.464, 0.3012, 0.4215]], "relaxed_in": "r²SCAN+rVV10", "starting_structure": "a measured one from the Crystallography Open Database"}, "ground_state": {"method": "r²SCAN+rVV10", "program": "dft", "energy_above_hull_meV_per_atom": 167, "magnetic_order": "none"}, "notes_on_the_results": {"notes": ["Every transition is moved up by 0.63 eV, which makes the least direct gap 1.68 eV, as in HSE06. The band gap in HSE06 is 1.65 eV, and without phonons nothing is absorbed between the two.", "The transition across r²SCAN+rVV10's least direct gap, at the zone-boundary point k = (0, 0, 0.5), is forbidden or nearly so: its Kane energy 2|p|²/m is under 0.01 eV. The first transition at that point whose mean Kane energy is 1 eV or more lies 1.23 eV higher.", "Direct absorption that is under 1 per μm, but can still matter in a thick piece, begins at the least direct gap of 1.68 eV.", "Some polarisation reaches 1 per μm at 1.87 eV, and each has done so by 2.41 eV. But they don't all reach it at once until 4.36 eV.", "Up to 9 eV, the mean ε₂, smoothed by 0.1 eV, has 6 peaks, of which the lowest in energy and the most prominent are 1.1 at 2.5 eV, 4.4 at 3.0 eV, 3.3 at 4.9 eV and 4.7 at 5.6 eV.", "Light of 589 nm lies above the direct gap, so the index there is the real part of a complex one, which we haven't tested and which can change fast with the wavelength. The mean index doesn't rise from 656 nm to 486, where it is 2.04 and 1.78, so it has no Abbe number.", "Sunlight (AM1.5G) offers 23.9 mA/cm² above the band gap of 1.65 eV, of which a film 500 nm thick on a mirror, with no reflection at its front, absorbs 11.4. With only the radiative loss of a perfect absorber with that gap, a film's efficiency would be 14.0%.", "The remaining notes are on the crystal's structure and ground state.", "Its volume ends 8% smaller than in the measured structure from which it began. The calculation leaves out thermal and zero-point expansion.", "In our tests on crystals of molecules, so narrow a gap in r²SCAN+rVV10 was typically 25 to 40% narrower than HSE06's, which may itself be too narrow."]}, "run_times": {"this_property": ["HSE06 single point with band energies (76 atoms, 18 k-points, bands at 6 k-points): 35 s on 32 vCPUs (Intel Xeon).", "r²SCAN+rVV10 single point with independent-particle optics (76 atoms, 36 k-points, 279 bands, k·p interpolation between the k-points): 49 s on 16 vCPUs (AMD EPYC).", "r²SCAN+rVV10 single point with independent-particle optics (76 atoms, 36 k-points, 1 k-point for the optics, 90 empty bands): 32 s on 16 vCPUs (AMD EPYC).", "Together these used 40 vCPU-minutes."]}}